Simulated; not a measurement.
{"material": "Ta₂AlC on AlP(001)", "family": "metallic compounds on III–V and II–VI semiconductors", "design": {"semiconductor": "AlP", "face": "(001)", "contact": "Ta2AlC"}, "name": "Ta₂AlC on AlP(001)", "semiconductor": "AlP", "semiconductor_face": "(001)", "contact": "Ta2AlC", "contact_structure": "MAX phase", "contact_space_group": "P6_3/mmc", "spin": "none, so any magnetic order is left out", "terminating_element": null, "segregated_element": null, "method": "Periodic cells of alternating semiconductor and contact, each with two interfaces and its own orientation of the contact, which takes the strain. The learned potential PET-MAD chose each cell's endings and arrangement. Our DFT code then relaxed all but the semiconductor's middle in r²SCAN (PAW, 480 eV). A barrier joins r²SCAN's Fermi level to the bulk's HSE06 band edges through the electrostatic potential in that middle, with spin–orbit coupling in the valence edge. It and the interface energy are means of the cell's two interfaces. The interface energy is against the bulk semiconductor and the strained contact, whose strain energy is the learned potential's, at the chemical potentials given, which are in the middle of any range that is left free, and against the pure element for any added atoms. That with no reservoir has each cell at the potentials that favour it least, of those that the two crystals allow. A relaxation has settled once its forces are under 0.12 eV/Å and the next step promises under 0.03 eV, or once they are under 0.35 eV/Å and two steps have gained under 0.03 eV.", "check_against_measurements": {"summary": "This method failed its comparison with measurements on such contacts. Against 47 published barriers of cleanly laid contacts on III–V crystals, nearly all pure metals and two on an antimony-covered face, it was 0.30 eV off (root mean square), and 0.19 eV too low on average. The difference between two contacts on one crystal was 0.22 eV off, which is worse than the 0.17 eV of predicting none, though the difference between two semiconductors under one metal did beat that. These compounds, the ordered alloys and interface energies are unchecked. So these values are this method's, and aren't known to be a real contact's.", "properties": {}}, "notes": ["every interface is clean and at 0 K; the search lets the outer 3 to 4 Å of each crystal mix, which for a reactive metal can take up most or all of the contact, as that may be only 11 Å thick", "the search is short and can miss the lowest arrangement, and the barriers have no image lowering or band bending", "the k-mesh is shifted to leave out the zone's centre, so states at a band's very edge aren't sampled; a negative barrier means that the Fermi level lies in the band, and its size is rough", "VASP supplied the band edges' small steps from the k-mesh to the true extrema, and the spin–orbit shift"], "electron_barrier_eV": 0.46, "hole_barrier_eV": 1.8, "hse06_band_gap_eV": 2.26, "interface_energy_J_per_m2": 0.62, "interface_energy_with_no_reservoir_J_per_m2": 1.77, "values_are": "means over the cells", "cells_without_a_result": 0, "barrier_standard_error_eV": 0.1, "barrier_standard_error_is": "from the difference between a cell's two interfaces", "chemical_potentials_against_the_elements_eV": {"Al": -0.75, "P": -0.75, "Ta": -0.44, "C": -0.87}, "cells": [{"contact_face": "(0001)", "contact_strains_percent": [2.7, -1.2], "area_angstrom2": 74.9, "formula": "C27Al58P45Ta54", "electron_barrier_eV": 0.54, "hole_barrier_eV": 1.72, "interface_energy_J_per_m2": 0.71, "k_mesh": [6, 2, 1], "largest_force_eV_per_angstrom": 0.064, "relaxation_settled": true, "thickest_mixed_layer_angstrom": 0.0, "contact_atoms": 99, "contact_atoms_over_3.6_angstrom_from_the_semiconductors": 67, "structure_from_the_learned_potential": {"lattice_angstrom": [[3.869, 3.869, 0.0], [-11.608, 7.738, 0.0], [-4.573, 3.181, 41.968]], "species": ["Ta", "Ta", "Ta", "Ta", "Ta", "Ta", "Ta", "Ta", "Ta", "C", "C", "C", "C", "C", "C", "C", "C", "C", "Ta", "Ta", "Ta", "Ta", "Ta", "Ta", "Ta", "Ta", "Ta", "P", "P", "P", "P", "P", "Al", "Al", "Al", "Al", "Al", "P", "P", "P", "P", "P", "Al", "Al", "Al", "Al", "Al", "P", "P", "P", "P", "P", "Al", "Al", "Al", "Al", "Al", "P", "P", "P", "P", "P", "Al", "Al", "Al", "Al", "Al", "P", "P", "P", "P", "P", "Al", "Al", "Al", "Al", "Al", "P", "P", "P", "P", "P", "Al", "Al", "Al", "Al", "Al", "P", "P", "P", "P", "P", "Al", "Al", "Al", "Al", "Al", "P", "P", "P", "P", "P", "Al", "Al", "Al", "Al", "Al", "P", "P", "P", "P", "P", "Ta", "Ta", "Ta", "Ta", "Ta", "Ta", "Ta", "Ta", "Ta", "C", "C", "C", "C", "C", "C", "C", "C", "C", "Ta", "Ta", "Ta", "Ta", "Ta", "Ta", "Ta", "Ta", "Ta", "Al", "Al", "Al", "Al", "Al", "Al", "Al", "Al", "Al", "Ta", "Ta", "Ta", "Ta", "Ta", "Ta", "Ta", "Ta", "Ta", "C", "C", "C", "C", "C", "C", "C", "C", "C", "Ta", "Ta", "Ta", "Ta", "Ta", "Ta", "Ta", "Ta", "Ta", "Al", "Al", "Al", "Al", "Al", "Al", "Al", "Al", "Al"], "cartesian_positions_angstrom": [[-8.91, 6.383, -14.633], [-8.066, 9.38, -14.632], [0.559, 0.779, -14.62], [-0.731, 5.952, -14.588], [1.399, 3.776, -14.594], [-5.913, 7.216, -14.596], [-1.626, 2.962, -14.584], [-2.862, 8.067, -14.587], [-3.753, 5.09, -14.585], [-7.209, 5.933, -13.411], [0.127, 2.476, -13.402], [-6.332, 8.974, -13.388], [-9.319, 8.116, -13.374], [0.983, 5.528, -13.352], [3.14, 3.358, -13.352], [-4.164, 6.792, -13.322], [-1.998, 4.686, -13.319], [-5.019, 3.83, -13.305], [-4.592, 8.551, -12.179], [-6.757, 10.669, -12.177], [-1.147, 1.242, -12.17], [-0.242, 4.191, -12.102], [-7.614, 7.678, -12.109], [-2.431, 6.365, -12.087], [-3.337, 3.425, -12.077], [-5.523, 5.57, -12.07], [1.846, 2.073, -12.061], [-7.815, 9.446, -10.271], [-3.789, 5.292, -10.248], [-0.021, 2.356, -10.229], [-7.616, 5.947, -10.226], [-0.136, 5.786, -10.202], [-5.791, 9.684, -8.976], [-1.985, 1.961, -8.91], [-5.719, 5.755, -8.866], [1.898, 1.967, -8.869], [-1.985, 5.802, -8.79], [-5.767, 7.75, -7.585], [-9.696, 7.73, -7.568], [1.961, 3.902, -7.536], [-1.939, 3.848, -7.486], [-1.964, 7.738, -7.476], [-11.598, 7.74, -6.144], [-3.894, 7.748, -6.129], [-7.73, 7.737, -6.188], [0.016, 3.869, -6.146], [-3.875, 3.863, -6.128], [0.0, 1.935, -4.788], [-7.738, 5.804, -4.788], [-7.738, 9.673, -4.788], [0.0, 5.804, -4.788], [-3.869, 5.804, -4.788], [-5.804, 9.673, -3.42], [-1.935, 5.804, -3.42], [-5.804, 5.804, -3.42], [-9.673, 9.673, -3.42], [-1.935, 1.935, -3.42], [-9.673, 7.738, -2.052], [-5.804, 3.869, -2.052], [-5.804, 7.738, -2.052], [1.935, 3.869, -2.052], [-1.935, 3.869, -2.052], [-3.869, 7.738, -0.684], [0.0, 3.869, -0.684], [-3.869, 3.869, -0.684], [-7.738, 7.738, -0.684], [0.0, 0.0, -0.684], [-7.738, 5.804, 0.684], [0.0, 5.804, 0.684], [-3.869, 5.804, 0.684], [-7.738, 9.673, 0.684], [0.0, 1.935, 0.684], [-1.935, 5.804, 2.052], [-9.673, 9.673, 2.052], [-1.935, 1.935, 2.052], [-5.804, 5.804, 2.052], [-5.804, 9.673, 2.052], [-5.804, 3.869, 3.42], [1.935, 3.869, 3.42], [-1.935, 3.869, 3.42], [-5.804, 7.738, 3.42], [-9.673, 7.738, 3.42], [0.0, 3.869, 4.788], [-7.738, 7.738, 4.788], [0.0, 0.0, 4.788], [-3.869, 3.869, 4.788], [-3.869, 7.738, 4.788], [0.017, 5.803, 6.189], [-7.745, 9.68, 6.16], [-0.038, 1.937, 6.172], [-3.863, 5.792, 6.165], [-7.722, 5.805, 6.153], [-5.79, 9.68, 7.488], [1.907, 1.962, 7.49], [-5.795, 5.786, 7.522], [-1.93, 5.787, 7.524], [-1.938, 1.929, 7.596], [-9.672, 7.769, 8.837], [-5.778, 7.747, 8.851], [-1.973, 7.71, 8.907], [-1.921, 3.897, 8.965], [1.918, 3.821, 8.966], [-7.735, 7.794, 10.149], [-3.91, 3.913, 10.24], [-7.688, 11.514, 10.229], [-3.896, 7.796, 10.287], [-0.002, 3.853, 10.376], [-7.719, 5.951, 11.571], [-0.156, 1.791, 11.597], [-4.3, 5.828, 11.602], [-7.212, 9.595, 11.612], [0.229, 5.893, 11.645], [-4.01, 3.968, 13.433], [-7.509, 11.337, 13.431], [-5.36, 9.153, 13.443], [-8.3, 8.248, 13.449], [-1.875, 1.825, 13.48], [-6.125, 6.057, 13.474], [-3.184, 6.962, 13.536], [1.112, 2.668, 13.541], [-0.998, 4.836, 13.545], [-9.636, 6.967, 14.669], [-8.732, 9.979, 14.681], [-6.625, 7.816, 14.683], [-1.428, 6.547, 14.722], [-3.597, 8.7, 14.719], [-2.313, 3.53, 14.746], [0.695, 4.408, 14.754], [-4.411, 5.691, 14.77], [-0.13, 1.418, 14.776], [-7.031, 9.567, 15.95], [-10.006, 8.675, 15.953], [-4.904, 7.442, 15.956], [2.454, 3.986, 15.959], [-7.894, 6.543, 15.955], [-5.714, 4.416, 15.964], [-2.719, 5.256, 15.991], [0.288, 6.141, 16.002], [-0.585, 3.115, 16.003], [-6.157, 6.146, 18.19], [-3.151, 7.01, 18.191], [-8.292, 8.29, 18.193], [-5.295, 9.156, 18.194], [1.176, 2.69, 18.192], [-7.429, 11.296, 18.19], [-0.992, 4.854, 18.212], [-1.845, 1.829, 18.205], [-4.006, 4.002, 18.206], [-4.873, 7.42, 20.424], [-5.734, 4.412, 20.425], [-7.02, 9.568, 20.424], [-7.882, 6.56, 20.423], [2.44, 3.976, 20.426], [-10.028, 8.707, 20.425], [0.288, 6.13, 20.425], [-0.57, 3.118, 20.425], [-2.723, 5.272, 20.426], [-6.597, 7.841, 21.665], [-3.589, 8.702, 21.665], [-8.745, 9.988, 21.665], [-9.605, 6.979, 21.665], [0.712, 4.4, 21.665], [-0.146, 1.39, 21.665], [-1.439, 6.551, 21.665], [-2.297, 3.541, 21.665], [-4.449, 5.693, 21.665], [-6.174, 6.117, 22.91], [-3.166, 6.979, 22.91], [-8.322, 8.264, 22.911], [-5.314, 9.126, 22.912], [1.138, 2.673, 22.91], [-7.461, 11.272, 22.91], [-1.015, 4.825, 22.91], [-1.872, 1.814, 22.91], [-4.026, 3.967, 22.908], [-4.907, 7.394, 25.15], [-5.769, 4.387, 25.149], [-7.051, 9.53, 25.145], [-7.916, 6.531, 25.145], [2.419, 3.933, 25.147], [-10.057, 8.666, 25.148], [0.254, 6.1, 25.128], [-0.593, 3.083, 25.134], [-2.764, 5.244, 25.134]]}, "structure_relaxed_in_r2scan": {"lattice_angstrom": [[3.869, 3.869, 0.0], [-11.608, 7.738, 0.0], [-4.555, 3.198, 41.927]], "species": ["Ta", "Ta", "Ta", "Ta", "Ta", "Ta", "Ta", "Ta", "Ta", "C", "C", "C", "C", "C", "C", "C", "C", "C", "Ta", "Ta", "Ta", "Ta", "Ta", "Ta", "Ta", "Ta", "Ta", "P", "P", "P", "P", "P", "Al", "Al", "Al", "Al", "Al", "P", "P", "P", "P", "P", "Al", "Al", "Al", "Al", "Al", "P", "P", "P", "P", "P", "Al", "Al", "Al", "Al", "Al", "P", "P", "P", "P", "P", "Al", "Al", "Al", "Al", "Al", "P", "P", "P", "P", "P", "Al", "Al", "Al", "Al", "Al", "P", "P", "P", "P", "P", "Al", "Al", "Al", "Al", "Al", "P", "P", "P", "P", "P", "Al", "Al", "Al", "Al", "Al", "P", "P", "P", "P", "P", "Al", "Al", "Al", "Al", "Al", "P", "P", "P", "P", "P", "Ta", "Ta", "Ta", "Ta", "Ta", "Ta", "Ta", "Ta", "Ta", "C", "C", "C", "C", "C", "C", "C", "C", "C", "Ta", "Ta", "Ta", "Ta", "Ta", "Ta", "Ta", "Ta", "Ta", "Al", "Al", "Al", "Al", "Al", "Al", "Al", "Al", "Al", "Ta", "Ta", "Ta", "Ta", "Ta", "Ta", "Ta", "Ta", "Ta", "C", "C", "C", "C", "C", "C", "C", "C", "C", "Ta", "Ta", "Ta", "Ta", "Ta", "Ta", "Ta", "Ta", "Ta", "Al", "Al", "Al", "Al", "Al", "Al", "Al", "Al", "Al"], "cartesian_positions_angstrom": [[-8.926, 6.362, -14.625], [-8.073, 9.364, -14.614], [0.538, 0.752, -14.611], [-0.756, 5.928, -14.571], [1.376, 3.758, -14.575], [-5.931, 7.199, -14.583], [-1.636, 2.933, -14.567], [-2.891, 8.05, -14.58], [-3.773, 5.067, -14.562], [-7.233, 5.912, -13.383], [0.103, 2.462, -13.365], [-6.346, 8.943, -13.36], [-9.342, 8.095, -13.375], [0.982, 5.5, -13.319], [3.115, 3.339, -13.344], [-4.191, 6.783, -13.313], [-2.024, 4.662, -13.305], [-5.048, 3.809, -13.306], [-4.612, 8.524, -12.154], [-6.756, 10.662, -12.183], [-1.157, 1.2, -12.145], [-0.279, 4.179, -12.068], [-7.656, 7.664, -12.089], [-2.449, 6.369, -12.099], [-3.362, 3.417, -12.092], [-5.572, 5.532, -12.049], [1.826, 2.042, -12.055], [-7.816, 9.494, -10.263], [-3.782, 5.314, -10.252], [-0.03, 2.358, -10.219], [-7.605, 5.942, -10.207], [-0.116, 5.789, -10.186], [-5.784, 9.702, -9.024], [-1.966, 1.953, -8.916], [-5.707, 5.77, -8.877], [1.885, 1.958, -8.88], [-1.988, 5.813, -8.8], [-5.765, 7.767, -7.595], [-9.689, 7.728, -7.57], [1.961, 3.894, -7.534], [-1.94, 3.855, -7.494], [-1.953, 7.749, -7.478], [-11.592, 7.738, -6.158], [-3.895, 7.751, -6.145], [-7.727, 7.738, -6.203], [0.018, 3.869, -6.159], [-3.871, 3.864, -6.136], [0.0, 1.935, -4.788], [-7.738, 5.804, -4.788], [-7.738, 9.673, -4.788], [0.0, 5.804, -4.788], [-3.869, 5.804, -4.788], [-5.804, 9.673, -3.42], [-1.935, 5.804, -3.42], [-5.804, 5.804, -3.42], [-9.673, 9.673, -3.42], [-1.935, 1.935, -3.42], [-9.673, 7.738, -2.052], [-5.804, 3.869, -2.052], [-5.804, 7.738, -2.052], [1.935, 3.869, -2.052], [-1.935, 3.869, -2.052], [-3.869, 7.738, -0.684], [0.0, 3.869, -0.684], [-3.869, 3.869, -0.684], [-7.738, 7.738, -0.684], [0.0, 0.0, -0.684], [-7.738, 5.804, 0.684], [0.0, 5.804, 0.684], [-3.869, 5.804, 0.684], [-7.738, 9.673, 0.684], [0.0, 1.935, 0.684], [-1.935, 5.804, 2.052], [-9.673, 9.673, 2.052], [-1.935, 1.935, 2.052], [-5.804, 5.804, 2.052], [-5.804, 9.673, 2.052], [-5.804, 3.869, 3.42], [1.935, 3.869, 3.42], [-1.935, 3.869, 3.42], [-5.804, 7.738, 3.42], [-9.673, 7.738, 3.42], [0.0, 3.869, 4.788], [-7.738, 7.738, 4.788], [0.0, 0.0, 4.788], [-3.869, 3.869, 4.788], [-3.869, 7.738, 4.788], [0.01, 5.8, 6.181], [-7.757, 9.679, 6.156], [-0.042, 1.936, 6.166], [-3.869, 5.796, 6.16], [-7.728, 5.804, 6.149], [-5.801, 9.675, 7.492], [1.896, 1.963, 7.508], [-5.801, 5.784, 7.534], [-1.935, 5.785, 7.535], [-1.945, 1.921, 7.605], [-9.691, 7.756, 8.839], [-5.79, 7.749, 8.86], [-1.968, 7.712, 8.912], [-1.928, 3.889, 8.959], [1.897, 3.82, 8.979], [-7.754, 7.8, 10.159], [-3.903, 3.92, 10.258], [-7.706, 11.502, 10.246], [-3.898, 7.776, 10.298], [-0.032, 3.845, 10.414], [-7.732, 5.94, 11.561], [-0.151, 1.787, 11.581], [-4.308, 5.835, 11.592], [-7.243, 9.581, 11.624], [0.172, 5.882, 11.64], [-3.99, 3.973, 13.428], [-7.48, 11.371, 13.422], [-5.358, 9.16, 13.462], [-8.31, 8.253, 13.467], [-1.869, 1.847, 13.466], [-6.12, 6.082, 13.439], [-3.15, 6.952, 13.522], [1.137, 2.677, 13.525], [-1.002, 4.819, 13.559], [-9.622, 6.98, 14.674], [-8.729, 9.994, 14.685], [-6.609, 7.828, 14.676], [-1.417, 6.554, 14.721], [-3.575, 8.69, 14.692], [-2.304, 3.534, 14.748], [0.718, 4.409, 14.733], [-4.407, 5.698, 14.743], [-0.118, 1.427, 14.756], [-7.009, 9.578, 15.935], [-9.993, 8.696, 15.948], [-4.882, 7.439, 15.942], [2.463, 3.994, 15.954], [-7.873, 6.558, 15.942], [-5.705, 4.426, 15.948], [-2.701, 5.262, 15.987], [0.299, 6.137, 15.988], [-0.568, 3.122, 15.998], [-6.137, 6.153, 18.179], [-3.124, 7.028, 18.179], [-8.268, 8.295, 18.183], [-5.28, 9.167, 18.182], [1.195, 2.714, 18.185], [-7.414, 11.305, 18.182], [-0.974, 4.865, 18.204], [-1.83, 1.838, 18.204], [-3.984, 4.006, 18.201], [-4.862, 7.424, 20.4], [-5.722, 4.416, 20.404], [-7.007, 9.57, 20.401], [-7.868, 6.563, 20.401], [2.454, 3.98, 20.409], [-10.015, 8.709, 20.4], [0.3, 6.131, 20.403], [-0.558, 3.122, 20.404], [-2.711, 5.276, 20.406], [-6.591, 7.84, 21.651], [-3.585, 8.702, 21.65], [-8.737, 9.986, 21.651], [-9.601, 6.979, 21.65], [0.717, 4.399, 21.65], [-0.141, 1.389, 21.652], [-1.435, 6.552, 21.651], [-2.293, 3.542, 21.651], [-4.445, 5.693, 21.65], [-6.177, 6.112, 22.901], [-3.169, 6.972, 22.898], [-8.324, 8.257, 22.9], [-5.315, 9.12, 22.903], [1.136, 2.664, 22.894], [-7.462, 11.264, 22.902], [-1.015, 4.819, 22.899], [-1.876, 1.809, 22.897], [-4.031, 3.961, 22.897], [-4.908, 7.384, 25.123], [-5.782, 4.373, 25.123], [-7.049, 9.514, 25.117], [-7.917, 6.53, 25.12], [2.404, 3.928, 25.116], [-10.055, 8.664, 25.118], [0.251, 6.093, 25.1], [-0.593, 3.078, 25.099], [-2.758, 5.233, 25.102]]}}, {"contact_face": "(0001)", "contact_strains_percent": [6.7, 2.7], "area_angstrom2": 44.9, "formula": "C20Al39P28Ta40", "electron_barrier_eV": 0.38, "hole_barrier_eV": 1.88, "interface_energy_J_per_m2": 0.52, "rough_electron_barriers_at_the_semiconductors_upper_and_lower_faces_from_the_field_in_its_middle_eV": [0.18, 0.58], "k_mesh": [6, 4, 1], "largest_force_eV_per_angstrom": 0.096, "relaxation_settled": true, "thickest_mixed_layer_angstrom": 0.0, "contact_atoms": 75, "contact_atoms_over_3.6_angstrom_from_the_semiconductors": 55, "structure_from_the_learned_potential": {"lattice_angstrom": [[3.869, 3.869, 0.0], [-7.738, 3.869, 0.0], [-3.237, -0.959, 48.121]], "species": ["Ta", "Ta", "Ta", "Ta", "Ta", "C", "C", "C", "C", "C", "Ta", "Ta", "Ta", "Ta", "Ta", "P", "P", "P", "Al", "Al", "Al", "P", "P", "P", "Al", "Al", "Al", "P", "P", "P", "Al", "Al", "Al", "P", "P", "P", "Al", "Al", "Al", "P", "P", "P", "Al", "Al", "Al", "P", "P", "P", "Al", "Al", "Al", "P", "P", "P", "Al", "Al", "Al", "P", "P", "P", "Al", "Al", "Al", "P", "P", "P", "P", "Ta", "Ta", "Ta", "Ta", "Ta", "C", "C", "C", "C", "C", "Ta", "Ta", "Ta", "Ta", "Ta", "Al", "Al", "Al", "Al", "Al", "Ta", "Ta", "Ta", "Ta", "Ta", "C", "C", "C", "C", "C", "Ta", "Ta", "Ta", "Ta", "Ta", "Al", "Al", "Al", "Al", "Al", "Ta", "Ta", "Ta", "Ta", "Ta", "C", "C", "C", "C", "C", "Ta", "Ta", "Ta", "Ta", "Ta", "Al", "Al", "Al", "Al", "Al"], "cartesian_positions_angstrom": [[-5.562, 4.116, -14.434], [-3.252, 1.751, -14.401], [-2.431, 4.823, -14.414], [-0.146, 2.53, -14.384], [2.913, 3.358, -14.395], [-4.248, 5.417, -13.335], [-1.172, 6.149, -13.248], [-1.976, 3.048, -13.197], [0.367, 0.754, -13.188], [1.158, 3.799, -13.174], [-2.978, 6.65, -12.14], [-3.812, 3.629, -12.067], [-0.587, 4.309, -12.031], [-1.459, 1.323, -12.022], [1.738, 1.969, -12.006], [-0.045, 2.457, -10.243], [-3.662, 1.96, -10.22], [-3.979, 5.432, -10.215], [-1.897, 5.778, -8.997], [1.875, 1.947, -8.862], [-1.84, 1.934, -8.788], [-5.851, 3.832, -7.584], [-1.936, 3.911, -7.519], [1.974, 3.857, -7.49], [-3.894, 3.875, -6.172], [0.021, -0.014, -6.126], [0.001, 3.88, -6.144], [-3.869, 5.804, -4.788], [0.0, 1.935, -4.788], [0.0, 5.804, -4.788], [-1.935, 1.935, -3.42], [-1.935, 5.804, -3.42], [-5.804, 5.804, -3.42], [-1.935, 3.869, -2.052], [-5.804, 3.869, -2.052], [1.935, 3.869, -2.052], [0.0, 0.0, -0.684], [0.0, 3.869, -0.684], [-3.869, 3.869, -0.684], [0.0, 1.935, 0.684], [0.0, 5.804, 0.684], [-3.869, 5.804, 0.684], [-1.935, 5.804, 2.052], [1.935, 1.935, 2.052], [-1.935, 1.935, 2.052], [-5.804, 3.869, 3.42], [1.935, 3.869, 3.42], [-1.935, 3.869, 3.42], [0.0, 3.869, 4.788], [-3.869, 3.869, 4.788], [0.0, 0.0, 4.788], [-0.054, 5.819, 6.154], [-3.863, 5.805, 6.19], [0.049, 1.918, 6.161], [-1.942, 1.939, 7.41], [-5.77, 5.766, 7.579], [-1.956, 5.83, 7.588], [1.885, 3.92, 8.799], [-1.94, 3.814, 8.839], [-5.784, 3.861, 9.094], [-0.135, 0.296, 10.229], [-0.028, 3.912, 10.222], [-3.744, 3.654, 10.378], [-0.075, 2.15, 11.776], [-3.379, 1.718, 11.807], [-2.644, 4.942, 11.958], [2.906, 2.98, 12.007], [-0.816, 4.208, 13.536], [-1.546, 1.068, 13.537], [-3.841, 3.406, 13.652], [1.534, 1.88, 13.681], [-3.138, 6.472, 13.764], [-2.096, 2.893, 14.781], [1.015, 3.641, 14.786], [-1.282, 5.956, 14.84], [0.221, 0.573, 14.869], [-4.386, 5.206, 14.891], [0.507, 5.418, 15.956], [-0.325, 2.375, 15.961], [-5.68, 3.907, 16.016], [-2.564, 4.661, 16.029], [2.79, 3.166, 16.036], [-0.769, 4.141, 18.166], [-1.606, 1.099, 18.166], [-3.125, 6.472, 18.168], [-3.876, 3.321, 18.163], [1.451, 1.848, 18.162], [0.492, 5.452, 20.346], [-0.287, 2.361, 20.343], [-5.7, 3.907, 20.313], [-2.602, 4.677, 20.317], [2.808, 3.134, 20.312], [-1.311, 5.976, 21.506], [-2.084, 2.882, 21.518], [0.24, 0.554, 21.502], [-4.402, 5.203, 21.495], [1.016, 3.65, 21.516], [-0.79, 4.177, 22.698], [-1.558, 1.075, 22.695], [-3.11, 6.497, 22.681], [-3.886, 3.406, 22.689], [1.539, 1.85, 22.686], [0.512, 5.479, 24.857], [-0.253, 2.371, 24.857], [-5.687, 3.925, 24.857], [-2.594, 4.709, 24.857], [2.838, 3.142, 24.857], [-0.791, 4.174, 27.015], [-1.561, 1.075, 27.02], [-3.115, 6.498, 27.029], [-3.889, 3.403, 27.02], [1.533, 1.851, 27.027], [-1.313, 5.974, 28.199], [-2.085, 2.876, 28.193], [0.238, 0.556, 28.21], [-4.409, 5.201, 28.209], [1.013, 3.649, 28.2], [0.487, 5.45, 29.373], [-0.288, 2.359, 29.381], [-5.702, 3.902, 29.394], [-2.606, 4.674, 29.381], [2.807, 3.132, 29.402], [-0.817, 4.166, 31.549], [-1.621, 1.09, 31.553], [-3.123, 6.438, 31.552], [-3.882, 3.346, 31.548], [1.486, 1.835, 31.551]]}, "structure_relaxed_in_r2scan": {"lattice_angstrom": [[3.869, 3.869, 0.0], [-7.738, 3.869, 0.0], [-3.212, -0.972, 48.105]], "species": ["Ta", "Ta", "Ta", "Ta", "Ta", "C", "C", "C", "C", "C", "Ta", "Ta", "Ta", "Ta", "Ta", "P", "P", "P", "Al", "Al", "Al", "P", "P", "P", "Al", "Al", "Al", "P", "P", "P", "Al", "Al", "Al", "P", "P", "P", "Al", "Al", "Al", "P", "P", "P", "Al", "Al", "Al", "P", "P", "P", "Al", "Al", "Al", "P", "P", "P", "Al", "Al", "Al", "P", "P", "P", "Al", "Al", "Al", "P", "P", "P", "P", "Ta", "Ta", "Ta", "Ta", "Ta", "C", "C", "C", "C", "C", "Ta", "Ta", "Ta", "Ta", "Ta", "Al", "Al", "Al", "Al", "Al", "Ta", "Ta", "Ta", "Ta", "Ta", "C", "C", "C", "C", "C", "Ta", "Ta", "Ta", "Ta", "Ta", "Al", "Al", "Al", "Al", "Al", "Ta", "Ta", "Ta", "Ta", "Ta", "C", "C", "C", "C", "C", "Ta", "Ta", "Ta", "Ta", "Ta", "Al", "Al", "Al", "Al", "Al"], "cartesian_positions_angstrom": [[-5.559, 4.131, -14.402], [-3.266, 1.758, -14.376], [-2.445, 4.842, -14.378], [-0.164, 2.542, -14.358], [2.914, 3.363, -14.369], [-4.263, 5.43, -13.288], [-1.192, 6.184, -13.192], [-1.976, 3.045, -13.165], [0.365, 0.765, -13.174], [1.124, 3.834, -13.144], [-2.995, 6.683, -12.1], [-3.782, 3.643, -12.024], [-0.621, 4.343, -12.001], [-1.454, 1.316, -12.0], [1.728, 2.003, -11.978], [-0.07, 2.456, -10.225], [-3.629, 1.964, -10.201], [-3.998, 5.458, -10.193], [-1.917, 5.759, -9.059], [1.856, 1.944, -8.879], [-1.823, 1.922, -8.759], [-5.842, 3.818, -7.605], [-1.928, 3.917, -7.521], [1.968, 3.838, -7.476], [-3.896, 3.877, -6.196], [0.033, -0.02, -6.146], [-0.003, 3.879, -6.15], [-3.869, 5.804, -4.788], [0.0, 1.935, -4.788], [0.0, 5.804, -4.788], [-1.935, 1.935, -3.42], [-1.935, 5.804, -3.42], [-5.804, 5.804, -3.42], [-1.935, 3.869, -2.052], [-5.804, 3.869, -2.052], [1.935, 3.869, -2.052], [0.0, 0.0, -0.684], [0.0, 3.869, -0.684], [-3.869, 3.869, -0.684], [0.0, 1.935, 0.684], [0.0, 5.804, 0.684], [-3.869, 5.804, 0.684], [-1.935, 5.804, 2.052], [1.935, 1.935, 2.052], [-1.935, 1.935, 2.052], [-5.804, 3.869, 3.42], [1.935, 3.869, 3.42], [-1.935, 3.869, 3.42], [0.0, 3.869, 4.788], [-3.869, 3.869, 4.788], [0.0, 0.0, 4.788], [-0.056, 5.816, 6.153], [-3.87, 5.806, 6.18], [0.037, 1.92, 6.161], [-1.951, 1.938, 7.429], [-5.779, 5.777, 7.577], [-1.965, 5.819, 7.588], [1.864, 3.918, 8.82], [-1.982, 3.815, 8.856], [-5.794, 3.862, 9.074], [-0.126, 0.288, 10.224], [-0.07, 3.927, 10.24], [-3.801, 3.668, 10.414], [-0.078, 2.144, 11.754], [-3.372, 1.718, 11.801], [-2.623, 4.932, 11.945], [2.921, 2.984, 11.988], [-0.802, 4.182, 13.494], [-1.559, 1.069, 13.51], [-3.872, 3.434, 13.634], [1.562, 1.838, 13.639], [-3.104, 6.51, 13.725], [-2.099, 2.898, 14.739], [1.024, 3.627, 14.738], [-1.274, 5.951, 14.818], [0.233, 0.575, 14.839], [-4.369, 5.21, 14.86], [0.526, 5.409, 15.919], [-0.314, 2.375, 15.924], [-5.662, 3.918, 16.01], [-2.547, 4.66, 15.995], [2.797, 3.16, 16.002], [-0.758, 4.132, 18.158], [-1.603, 1.099, 18.156], [-3.135, 6.463, 18.158], [-3.871, 3.314, 18.147], [1.453, 1.84, 18.148], [0.504, 5.449, 20.335], [-0.276, 2.358, 20.331], [-5.679, 3.909, 20.295], [-2.584, 4.676, 20.303], [2.821, 3.137, 20.298], [-1.301, 5.981, 21.499], [-2.074, 2.888, 21.512], [0.251, 0.558, 21.495], [-4.391, 5.206, 21.486], [1.027, 3.656, 21.51], [-0.785, 4.184, 22.701], [-1.55, 1.082, 22.699], [-3.101, 6.506, 22.675], [-3.88, 3.414, 22.688], [1.55, 1.858, 22.683], [0.536, 5.499, 24.853], [-0.226, 2.391, 24.854], [-5.667, 3.943, 24.852], [-2.571, 4.728, 24.853], [2.86, 3.16, 24.853], [-0.786, 4.182, 27.008], [-1.554, 1.084, 27.016], [-3.108, 6.509, 27.024], [-3.882, 3.411, 27.014], [1.542, 1.86, 27.024], [-1.304, 5.98, 28.203], [-2.075, 2.882, 28.199], [0.242, 0.561, 28.215], [-4.398, 5.207, 28.214], [1.022, 3.656, 28.207], [0.499, 5.453, 29.385], [-0.276, 2.362, 29.396], [-5.689, 3.904, 29.404], [-2.594, 4.675, 29.391], [2.822, 3.134, 29.414], [-0.815, 4.164, 31.555], [-1.612, 1.084, 31.557], [-3.112, 6.444, 31.556], [-3.897, 3.351, 31.552], [1.493, 1.812, 31.564]]}}], "notes_on_the_results": {"notes": ["the search could add or remove atoms at the chemical potentials given, as if from a reservoir, and the interface energy includes what that gained; had the two crystals been their only source, with pure elements left over, the same cells would give 1.77 J/m², or less if those elements reacted in turn"]}, "run_times": ["structure search with the learned potential PET-MAD, 3 runs (127 to 223 atoms): 622 to 1,214 s each on 16 vCPUs (AMD EPYC).", "r²SCAN relaxation in our DFT code, 2 runs (127 to 184 atoms): 187 to 701 s each on 16 vCPUs (AMD EPYC, Intel Xeon).", "r²SCAN single point in our DFT code (184 atoms): 609 s on 16 vCPUs (AMD EPYC).", "r²SCAN single point in our DFT code (127 atoms): 185 s on 16 vCPUs (AMD EPYC)."]}